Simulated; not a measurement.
{"formula": "WFe2B4", "space_group": "Immm", "property": "magnetocrystalline anisotropy and orbital moments", "method": {"name": "r²SCAN with spin–orbit coupling, in the projected form, by second variation, summed by tetrahedra", "program": "dft", "known_error": "On 20 ferromagnetic metals in our tests, given their measured structures and orders, it had the measured easy direction for 16 and the anisotropy constant within a factor of two for 10, but another order can reverse its sign. r²SCAN has no unique form for spins that can tilt. On 60 random magnets with small cells, in the DFT code but with smearing, older PAW data and coarser k-meshes, the spin–orbit part in its multicollinear form, which we trust less, differed from the projected form's by a median of 21%, and had the other sign for 6. In the projected form, second variation came within 10% of self-consistent runs for 56 of the 58 of those that had both."}, "notes": ["With so heavy an element, second variation can be a third off a self-consistent result.", "The anisotropy is for 0 K, and includes the dipolar energy. We haven't tested the orbital moments against measurements.", "The remaining notes are on the crystal's structure and ground state.", "r²SCAN puts the magnetic metals Cr, Fe and Co too low in energy beside many of their compounds, so one that has been made can seem unstable, most of all where that element is among its competing phases.", "r²SCAN can give a metal moments that are too large, or that the real one lacks, and can choose the wrong order."], "caution": "The crystal's structure or ground state is in some doubt; see the notes after the results.", "values": {"anisotropy_constant_MJ_per_m3": 0.69, "anisotropy_energy_meV_per_magnetic_atom": 0.13, "easy_axis": "a", "hard_axis": "[0 1 0.49]", "direction_is_clear_of_the_k_point_error": true, "orbital_moments_μB": {"spins along a": {"Fe": 0.034}, "spins along [0 1 −0.12]": {"Fe": 0.039}}}, "structure": {"cell": {"a": 2.967, "b": 3.11, "c": 12.685}, "sites": [["W", "2a", 0, 0, 0], ["Fe", "4j", 0.5, 0, 0.184], ["B", "4i", 0, 0, 0.4271], ["B", "4j", 0.5, 0, 0.35]], "relaxed_in": "r²SCAN", "starting_structure": "a calculated one, made by putting other elements into a structure from the Materials Project or the Crystallography Open Database and relaxing it with the learned potential PET-OMat"}, "ground_state": {"method": "r²SCAN", "program": "dft", "energy_above_hull_meV_per_atom": 56, "magnetic_order": "antiferromagnetic"}, "notes_on_the_results": {"notes": ["In the calculated order, spins are opposed in half of the Fe–Fe pairs at 2.72 Å and in none at 2.97 Å. The real crystal's pattern can be another.", "Spin–orbit coupling is added to the collinear state by second variation. In r²SCAN the spin moments within atomic spheres are Fe ±1.85 μB.", "The easiest direction is a. Spins along [0 1 −0.12] cost 0.126 meV per magnetic atom more, and along [0 1 0.49], the hardest, 0.384. The barrier between the first two is K = 0.69 MJ/m³, to within about 0.05 from the k-points and how they are summed. The order has less symmetry than the crystal, and this is for the domain whose spins are reversed by the shortest step along [1 1 −1] and kept by that along [111].", "In meV per magnetic atom, the energy along [0 1 −0.12] less that along a is made of +0.111 from spin–orbit coupling in second variation with smearing, −0.001 from removing the smearing and +0.016 from the dipolar fields between the atoms (without a sample's shape). Half the change in each element's spin–orbit energy is W +0.150, Fe −0.047, B +0.000. That splits what two elements cause together equally between them, and would add up to the first part if second order were exact.", "Orbital moments are means over a site's atoms, projected on orthogonalised (Löwdin) atomic orbitals, in second variation, and positive where parallel to the atom's spin.", "The dipolar part is summed over the spin density of the run without spin–orbit coupling. It leaves out each atom's field on itself, taking an atom to be all the points that lie nearest to it. With touching spheres as the atoms, it would be +0.018 meV per magnetic atom, in place of +0.016.", "In its projected form, r²SCAN sees the spin density only along the direction that is being tested, so a tilt of the spins away from that direction has no exchange field.", "The finest k-mesh has 3,240 points. The directions' energies are summed on it by tetrahedra, which have no smearing but converge more slowly with the k-mesh. The density, the spin and orbital moments and the elements' shares have a Gaussian smearing of 0.1 eV. The PAW data and the cutoff, of 561 eV, are the defaults of the DFT code.", "The remaining notes are on the crystal's structure and ground state.", "In its magnetic order, a distortion strains the crystal by up to 0.2%, which is averaged out in the structure that is given."]}, "run_times": {"this_property": ["r²SCAN single point (14 atoms, 405 k-points, spin-polarised): 40 s on 4 vCPUs (Intel Xeon).", "NumPy and SciPy, dipolar sum over the spin density: 7 s on 4 vCPUs (Intel Xeon).", "r²SCAN single point with force-theorem magnetic anisotropy, continued from the converged state (14 atoms, 405 k-points, 3,240-point k-mesh for the non-self-consistent bands, spin-polarised): 9.4 min on 4 vCPUs (Intel Xeon).", "Together these used 41 vCPU-minutes."]}}